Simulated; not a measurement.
{"formula": "Pd7Zn", "space_group": "I4/mmm", "property": "relaxed structure and formation energy", "method": {"name": "r²SCAN", "program": "dft", "known_error": "On alloys and other crystals with few anions or none in our tests, it missed measured formation enthalpies by 0.05 eV per atom and volumes by 1.5% on average. Its competing phases and elements may have used any of our builds. Put on one zero, their energies agreed within 0.13 meV per atom in nine of ten, but about one magnetic run in fifty ended in another state."}, "notes": ["A learned potential took the relaxation's first steps, and DFT finished it. No distortion of lower symmetry was looked for, except any that an order of spins or orbitals brings, so the crystal may be unstable against one.", "The hull is built from a list of measured and predicted phases of these elements, in the same method. Most of those were relaxed by a learned potential and then loosely by DFT, which in a few left the potential's cell as it was.", "In our tests the cohesive energies of 22 transition metals missed by 0.4 eV per atom on average, and a compound carries its elements' errors in proportion.", "The states at the Fermi level are averaged over about 0.1 eV.", "A label such as Pd1 counts that element's sites, in the structure's order.", "The formation energy is relative to fcc Pd (ferromagnetic in r²SCAN, unlike the real metal; the moments lower that metal by about 10 meV per Pd atom) and hcp Zn."], "structure": {"cell": {"a": 3.885, "c": 15.577}, "sites": [["Pd", "2a", 0, 0, 0], ["Pd", "4e", 0, 0, 0.2492], ["Pd", "8g", 0, 0.5, 0.1219], ["Zn", "2b", 0, 0, 0.5]], "relaxed_in": "r²SCAN", "before_relaxation": {"source": "a calculated one from the Alexandria database", "space_group": "I4/mmm", "cell": {"a": 3.922, "c": 15.76}, "sites": [["Pd", "2a", 0, 0, 0], ["Pd", "4e", 0, 0, 0.2493], ["Pd", "8g", 0, 0.5, 0.1224], ["Zn", "2b", 0, 0, 0.5]]}}, "values": {"formation_energy_eV_per_atom": -0.179, "energy_above_hull_meV_per_atom": 6, "cohesive_energy_eV_per_atom": 3.95, "band_gap_eV": 0.0, "states_at_fermi_level_per_eV_per_atom": 1.25, "unenhanced_sommerfeld_coefficient_mJ_per_K2_per_mol_of_atoms": 2.94, "density_g_per_cm3": 11.44, "volume_Å3_per_atom": 14.7, "magnetic_order": "none", "dimensions_of_bonding": 3, "is_polar": false, "nearest_neighbours_Å": {"Pd–Pd": 2.72, "Pd–Zn": 2.72}, "neighbours": {"Pd1": "8 Pd at 2.72 Å and 4 Zn at 2.75 Å [cuboctahedron]", "Pd2": "12 Pd (4 at 2.75, 4 at 2.78 and 4 at 2.79 Å) [cuboctahedron]", "Pd3": "10 Pd at 2.72 to 2.79 Å and 2 Zn at 2.72 Å [cuboctahedron]", "Zn": "12 Pd (8 at 2.72 and 4 at 2.75 Å) [cuboctahedron]"}, "shortest_distances_of_other_pairs_Å": {"Zn–Zn": 3.89}, "lowest_mixture_of_other_formulas": [{"formula": "Pd8Zn", "space_group": "I4/mmm", "share_of_atoms": 0.938, "formation_energy_eV_per_atom": -0.166, "structure_is_from": "OQMD"}, {"formula": "Pd2Zn", "space_group": "Pnma", "share_of_atoms": 0.062, "formation_energy_eV_per_atom": -0.48, "structure_is_from": "the Materials Project"}], "energy_above_that_mixture_meV_per_atom": 6}, "notes_on_the_results": {"notes": ["Another structure of this formula, one from OQMD in space group Fm-3m, lies 2 meV per atom above the crystal, which counts as a tie, and has nearly the same volume.", "No lower state came from starting with parallel or opposed spins. The first, coarse run had moments, which died in the relaxation."]}, "run_times": {"relaxation_and_ground_state": ["The learned potential PET-MAD, first guess at the structure, which DFT may not use (8 atoms): 10 s on 4 vCPUs (AMD EPYC).", "r²SCAN single point, 18 runs: from 8 s (8 atoms, 72 k-points, spin-polarised) to 32 s (16 atoms, 196 k-points, spin-polarised, light settings) on 4 vCPUs (AMD EPYC), summing to 5.0 min.", "r²SCAN relaxation, 2 runs (8 atoms, 400 k-points, spin-polarised): 10 s (4 steps) and 15 s (5 steps) on 16 vCPUs (AMD EPYC).", "r²SCAN single point with band energies (8 atoms, 400 k-points, bands at 172 k-points): 22 s on 4 vCPUs (AMD EPYC).", "Together these used 29 vCPU-minutes."]}}